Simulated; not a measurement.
{"formula": "NaRuP2O7", "space_group": "C2", "property": "magnetic ordering temperature, exchange couplings and magnons", "method": {"name": "r²SCAN fit to collinear orders' energies, with a classical Monte Carlo", "program": "The DFT code and UppASD 6.0.2", "known_error": "On insulators in our tests, it came within a quarter of the measured ordering temperature for 8 of 17, and was mostly too high."}, "notes": ["These values belong to the calculated collinear order, which may well not be the real one, and another order would have others.", "The couplings are from the energies of collinear orders, with the relaxed crystal held. 10 runs were made, in cells of up to 22 atoms. The k-meshes have 80 to 96 points.", "They are fitted to E = −Σ J e·e over pairs of unit vectors, so a positive J favours parallel spins. There are 5 couplings, out to 7.3 Å, which take in those of longer bonds. They have as many terms as there are energies, so nothing tests the fit.", "The model leaves out anisotropy, which can hold a collinear order against a small gain.", "The Curie–Weiss temperature is much rougher than an ordering temperature, and can have the wrong sign where couplings compete.", "A coupling's neighbours are the number of such pairs that an atom of its first site has, on average.", "With the same couplings, quantum spins S would have mean-field and Curie–Weiss temperatures (S + 1)/S times as large as these classical ones.", "The remaining notes are on the crystal's structure and ground state.", "r²SCAN can choose the wrong magnetic order, or give one to a crystal that really has none."], "caution": "Some of these results are doubtful; see the notes after them.", "structure": {"cell": {"a": 6.667, "b": 8.383, "c": 4.488, "beta": 101.25}, "sites": [["Na", "2a", 0, 0, 0], ["Ru", "2a", 0, 0.6191, 0], ["P", "4c", 0.2084, 0.2835, 0.4182], ["O", "2b", 0, 0.215, 0.5], ["O", "4c", 0.1388, 0.7966, 0.2816], ["O", "4c", 0.174, 0.4441, 0.2665], ["O", "4c", 0.2402, 0.6509, 0.7878]], "relaxed_in": "r²SCAN", "starting_structure": "a calculated one from the Open Quantum Materials Database"}, "values": {"curie_temperature_K": null, "mean_field_temperature_K": 2.9, "curie_weiss_temperature_K": 2.9, "model_keeps_the_order": false, "magnon_bandwidth_meV": null, "mean_spins_with_what_they_induce_μB": {"Ru": 1.0}, "chief_couplings": [{"pair": "Ru–Ru", "distance_Å": 4.49, "neighbours": 2, "J_meV": 0.35}, {"pair": "Ru–Ru", "distance_Å": 5.36, "neighbours": 4, "J_meV": 0.02}, {"pair": "Ru–Ru", "distance_Å": 6.56, "neighbours": 4, "J_meV": 0.0}, {"pair": "Ru–Ru", "distance_Å": 6.67, "neighbours": 2, "J_meV": 0.0}, {"pair": "Ru–Ru", "distance_Å": 7.27, "neighbours": 2, "J_meV": -0.01}]}, "ground_state": {"method": "r²SCAN", "program": "dft", "energy_above_hull_meV_per_atom": 35, "magnetic_order": "ferromagnetic", "kind_of_order_is_decided_in_this_method": false}, "notes_on_the_results": {"notes": ["All of one atom's couplings add up to: Ru +0.75 meV.", "Cooled in UppASD, the model ends in a spiral with a period of about 29 Å, under 0.01 meV per spin below this order. That gain is 0.3% of the cooled state's energy. In that state the Ru–Ru pairs at 5.36 Å that are parallel in this order have a mean cosine of +0.77, and the Ru–Ru pairs at 7.27 Å that are parallel in this order have a mean cosine of +0.17.", "In a classical Monte Carlo (UppASD) the cooled state orders at 0.77 K, against 2.9 K in mean field. Since that state isn't the collinear order that was calculated, only the mean-field figure, which is nearly the same for both, is given as a value.", "The remaining notes are on the crystal's structure and ground state.", "The magnetic order is undecided, since the lowest states are too close to rank with confidence.", "The gap depends on the order: in r²SCAN and on the same k-points, another state, with opposed spins and no net moment, has a gap that is 0.14 eV wider.", "Without a U, the gap in r²SCAN of a compound with moments on an open d shell can be several times too narrow.", "The ground state leaves out spin–orbit coupling, which is strong on Ru, and can change or remove the moments, and with them the order and any gap."]}, "run_times": {"this_property": ["r²SCAN single point, 10 runs (22 atoms, spin-polarised): from 8 s (96 k-points) to 14 s (84 k-points) on 16 vCPUs, summing to 1.9 min.", "UppASD, classical Heisenberg Monte Carlo temperature scan with the model's ground state (1 spin and 7 couplings per cell, supercells of some thousands of spins): 21 s on 16 vCPUs (Intel Xeon).", "Together these used 35 vCPU-minutes."]}}